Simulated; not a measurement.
{"formula": "Rb3K2NpO6", "space_group": "C2/m", "property": "relaxed structure and formation energy", "method": {"name": "r²SCAN", "program": "dft", "known_error": "On compounds of Pa to Cm in our tests, with or without rVV10, it missed over 50 measured formation enthalpies by 0.07 to 0.08 eV per atom and 147 volumes by 2.2% on average."}, "notes": ["A learned potential took the relaxation's first steps, and DFT finished it. No distortion of lower symmetry was looked for, except any that an order of spins or orbitals brings, so the crystal may be unstable against one.", "The values with spin–orbit coupling rest on a further run, with no atom moved. All the others leave it out. With Pa to Cm we haven't tested the coupling's effect on the formation energy against measurement, and it can differ much between functionals and between programs.", "The hull is built from a list of measured and predicted phases of these elements, in the same method. Most of those were relaxed by a learned potential and then loosely by DFT, which in a few left the potential's cell as it was.", "In our tests the cohesive energies of Th to Cm missed by up to 1 eV per atom.", "A label such as Rb1 counts that element's sites, in the structure's order.", "The formation energy is relative to bcc Rb, bcc K, α-Np and O₂ molecules.", "Our list of phases has no other structure of this formula, so none was compared.", "Neptunium has no stable isotope, so this crystal is radioactive.", "Where empty 5f levels set the gap, that in r²SCAN can be far narrower than a hybrid functional's, and we haven't tested it against measurement.", "With spin–orbit coupling a gap in r²SCAN is usually too narrow, so it needn't be nearer the real one than the gap without."], "structure": {"cell": {"a": 6.565, "b": 11.238, "c": 6.605, "beta": 109.2}, "sites": [["Rb", "2a", 0, 0, 0], ["Rb", "4g", 0, 0.3253, 0], ["K", "4h", 0, 0.1654, 0.5], ["Np", "2d", 0, 0.5, 0.5], ["O", "4i", 0.3127, 0, 0.6912], ["O", "8j", 0.1901, 0.3722, 0.6888]], "relaxed_in": "r²SCAN", "before_relaxation": {"source": "a calculated one from the Alexandria database", "space_group": "C2/m", "cell": {"a": 6.653, "b": 11.422, "c": 6.693, "beta": 109.45}, "sites": [["Rb", "2a", 0, 0, 0], ["Rb", "4g", 0, 0.3298, 0], ["K", "4h", 0, 0.1661, 0.5], ["Np", "2d", 0, 0.5, 0.5], ["O", "4i", 0.3131, 0, 0.6888], ["O", "8j", 0.1892, 0.3733, 0.6892]]}}, "values": {"formation_energy_eV_per_atom": -2.191, "energy_above_hull_meV_per_atom": 0, "cohesive_energy_eV_per_atom": 4.3, "band_gap_eV": 1.6, "gap_is_direct": false, "least_direct_gap_eV": 1.61, "density_g_per_cm3": 4.82, "volume_Å3_per_atom": 19.18, "magnetic_order": "none", "formation_energy_with_spin_orbit_eV_per_atom": -2.224, "band_gap_with_spin_orbit_eV": 1.26, "least_direct_gap_with_spin_orbit_eV": 1.27, "dimensions_of_bonding": 3, "is_polar": false, "nearest_neighbours_Å": {"Np–O": 2.03, "K–O": 2.74, "Rb–O": 2.77}, "neighbours": {"Rb1": "6 O (4 at 2.77 and 2 at 3.34 Å)", "Rb2": "6 O (2 at 2.78, 2 at 2.81 and 2 at 3.25 Å)", "K": "6 O (2 at 2.74 and 4 at 2.75 Å)", "Np": "6 O (2 at 2.03 and 4 at 2.04 Å) [NpO₆ octahedron]", "O1": "1 Np at 2.03 Å, 2 K at 2.75 Å and 3 Rb (2 at 2.81 and 1 at 3.34 Å)", "O2": "1 Np at 2.04 Å, 2 K at 2.74 and 2.75 Å and 3 Rb (1 at 2.77, 1 at 2.78 and 1 at 3.25 Å)"}, "shortest_distances_of_other_pairs_Å": {"Rb–Rb": 3.66, "K–K": 3.72, "Rb–K": 3.76, "K–Np": 3.76, "Rb–Np": 3.81}, "lowest_mixture_of_other_formulas": [{"formula": "Rb5NpO6", "space_group": "C2/m", "share_of_atoms": 0.6, "formation_energy_eV_per_atom": -2.163, "structure_is_by_analogy": true}, {"formula": "K5NpO6", "space_group": "C2/m", "share_of_atoms": 0.4, "formation_energy_eV_per_atom": -2.224, "structure_is_by_analogy": true}], "energy_above_that_mixture_meV_per_atom": -4}, "notes_on_the_results": {"notes": ["No moments survive from a start with parallel spins.", "The band gap is indirect, from the zone-boundary point k = (0, 1, 0) to the zone-boundary point k = (0, 1, 0.5). The least direct gap lies at the zone-boundary point k = (0.5, 0.5, −0.5). Here k is in the reciprocal axes of the conventional cell."]}, "run_times": {"relaxation_and_ground_state": ["The learned potential PET-OMat, first guess at the structure, which DFT may not use (12 atoms): 9 s on 4 vCPUs (Intel Xeon).", "r²SCAN single point, 3 runs (12 atoms): from 12 s (3×3×3 k-mesh) to 36 s (36 k-points, spin-polarised) on 4 vCPUs (Intel Xeon), summing to 78 s.", "r²SCAN single point (12 atoms, 36 k-points, spin-polarised): 24 s on 16 vCPUs (Intel Xeon).", "r²SCAN relaxation (12 atoms, 36 k-points, 5 steps): 53 s on 4 vCPUs (Intel Xeon).", "r²SCAN single point with band energies (12 atoms, 36 k-points, bands at 107 k-points): 9 s on 16 vCPUs (Intel Xeon).", "r²SCAN single point with band energies (12 atoms, 36 k-points, bands at 66 k-points): 45 s on 4 vCPUs (Intel Xeon).", "r²SCAN+SOC single point with band energies, 2 runs (12 atoms, 3×3×3 k-mesh): 14 s (bands at 9 k-points) and 2.5 min (with a search for the band edges over many further k-points) on 16 vCPUs (AMD EPYC).", "Together these used 65 vCPU-minutes."]}}